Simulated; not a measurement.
{"series": "Ions by the loss of Cp from MoCp2X, in the gas", "what_changes": "the ligand X", "about": "These values are gathered from the members' own records, and the series may have further members that aren't given here. A pair of members is compared in the methods that have both. The methods disagree on it if two put it in opposite orders, each by more than any stated margin, and it's otherwise too close to tell if one is within that margin. Signs are counted likewise. A percentage is null where the mean size is within the margin. Agreement between methods doesn't show that they're right.", "quantities": [{"quantity": "the threshold at 0 K of dissociative attachment, with the electron on what is lost, in eV", "methods_and_checks": ["A threshold is the least energy that an electron has to bring for the parts at rest, with no barrier or resonance calculated, and a negative one means that the step gives out energy. Single points in PySCF, in a triple-zeta basis with diffuse functions (quadruple zeta for CCSD(T)), on ωB97X-D3(BJ) structures, with a shared spin–orbit shift and, unless the value is vertical, zero-point energy. A member may never have been made. Each ion has the lowest form that any start reached. Other isomers weren't searched for, and may lie lower. Thresholds of attachment aren't checked against measurements."], "members": [{"member": "e⁻ + MoCp2H → MoCpH + Cp⁻ (X = H)", "note": "The quintet of MoCpH lies too close to its triplet to be sure of its spin.", "ωB97M-V": 3.15, "PBE0-D3(BJ)": 3.16, "r²SCAN-D4": 3.13, "B2GP-PLYP-D3(BJ)": 3.4}, {"member": "e⁻ + MoCp2Me → MoCpMe + Cp⁻ (X = Me)", "ωB97M-V": 2.41, "PBE0-D3(BJ)": 2.33, "r²SCAN-D4": 2.29, "B2GP-PLYP-D3(BJ)": 2.6}, {"member": "e⁻ + MoCp2F → MoCpF + Cp⁻ (X = F)", "ωB97M-V": 1.63, "PBE0-D3(BJ)": 1.55, "r²SCAN-D4": 1.58, "B2GP-PLYP-D3(BJ)": 1.75}, {"member": "e⁻ + MoCp2Cl → MoCpCl + Cp⁻ (X = Cl)", "ωB97M-V": 1.83, "PBE0-D3(BJ)": 1.76, "r²SCAN-D4": 1.73, "B2GP-PLYP-D3(BJ)": 2.01}, {"member": "e⁻ + MoCp2Br → MoCpBr + Cp⁻ (X = Br)", "ωB97M-V": 1.91, "PBE0-D3(BJ)": 1.84, "r²SCAN-D4": 1.8, "B2GP-PLYP-D3(BJ)": 2.1}, {"member": "e⁻ + MoCp2(NH2) → MoCp(NH2) + Cp⁻ (X = NH2, amido)", "ωB97M-V": 1.73, "PBE0-D3(BJ)": 1.66, "r²SCAN-D4": 1.66, "B2GP-PLYP-D3(BJ)": 1.9}, {"member": "e⁻ + MoCp2(OH) → MoCp(OH) + Cp⁻ (X = OH, hydroxo)", "ωB97M-V": 1.44, "PBE0-D3(BJ)": 1.37, "r²SCAN-D4": 1.4, "B2GP-PLYP-D3(BJ)": 1.57}, {"member": "e⁻ + MoCp2(OMe) → MoCp(OMe) + Cp⁻ (X = OMe, methoxo)", "ωB97M-V": 1.45, "PBE0-D3(BJ)": 1.37, "r²SCAN-D4": 1.41, "B2GP-PLYP-D3(BJ)": 1.55}], "agreement": {"margin": 0.05, "all methods": {"on_each_member's_sign": {"agree": 8, "disagree": 0}, "on_each_pair's_order": {"agree": 27, "disagree": 0, "too_close_to_tell": 1}}, "PBE0-D3(BJ) against ωB97M-V": {"on_each_member's_sign": {"agree": 8, "disagree": 0}, "on_each_pair's_order": {"agree": 27, "disagree": 0, "too_close_to_tell": 1}, "mean_difference": -0.0637, "mean_absolute_difference_as_percent_of_the_mean_size": 3.4, "mean_absolute_difference_in_changes_between_members_as_percent_of_their_mean_size": 4.0}, "r²SCAN-D4 against ωB97M-V": {"on_each_member's_sign": {"agree": 8, "disagree": 0}, "on_each_pair's_order": {"agree": 27, "disagree": 0, "too_close_to_tell": 1}, "mean_difference": -0.0688, "mean_absolute_difference_as_percent_of_the_mean_size": 3.5, "mean_absolute_difference_in_changes_between_members_as_percent_of_their_mean_size": 7.1}, "B2GP-PLYP-D3(BJ) against ωB97M-V": {"on_each_member's_sign": {"agree": 8, "disagree": 0}, "on_each_pair's_order": {"agree": 27, "disagree": 0, "too_close_to_tell": 1}, "mean_difference": 0.166, "mean_absolute_difference_as_percent_of_the_mean_size": 8.6, "mean_absolute_difference_in_changes_between_members_as_percent_of_their_mean_size": 9.0}}}, {"quantity": "the threshold at 0 K of dissociative ionisation, in eV", "methods_and_checks": ["A threshold is the least energy that an electron has to bring for the parts at rest, with no barrier or resonance calculated, and a negative one means that the step gives out energy. Single points in PySCF, in a triple-zeta basis with diffuse functions (quadruple zeta for CCSD(T)), on ωB97X-D3(BJ) structures, with a shared spin–orbit shift and, unless the value is vertical, zero-point energy. A member may never have been made. Each ion has the lowest form that any start reached. Other isomers weren't searched for, and may lie lower. The check that follows covers only the members that are marked as within it. On 16 measured thresholds of dissociative ionisation (of halomethanes, three hydrides and three carbonyls), ωB97M-V is off by a mean of 0.25 eV (2.1%), which passes the limit of 3% that was set beforehand, as do its trends."], "members": [{"member": "e⁻ + MoCp2H → MoCpH⁺ + Cp + 2 e⁻ (X = H)", "ωB97M-V": 11.26, "PBE0-D3(BJ)": 11.16, "r²SCAN-D4": 11.08, "B2GP-PLYP-D3(BJ)": 11.59}, {"member": "e⁻ + MoCp2Me → MoCpMe⁺ + Cp + 2 e⁻ (X = Me)", "ωB97M-V": 10.35, "PBE0-D3(BJ)": 10.12, "r²SCAN-D4": 10.04, "B2GP-PLYP-D3(BJ)": 10.62}, {"member": "e⁻ + MoCp2F → MoCpF⁺ + Cp + 2 e⁻ (X = F)", "ωB97M-V": 10.1, "PBE0-D3(BJ)": 9.87, "r²SCAN-D4": 9.82, "B2GP-PLYP-D3(BJ)": 10.25}, {"member": "e⁻ + MoCp2Cl → MoCpCl⁺ + Cp + 2 e⁻ (X = Cl)", "ωB97M-V": 10.25, "PBE0-D3(BJ)": 9.99, "r²SCAN-D4": 9.9, "B2GP-PLYP-D3(BJ)": 10.43}, {"member": "e⁻ + MoCp2Br → MoCpBr⁺ + Cp + 2 e⁻ (X = Br)", "ωB97M-V": 10.3, "PBE0-D3(BJ)": 10.03, "r²SCAN-D4": 9.91, "B2GP-PLYP-D3(BJ)": 10.47}, {"member": "e⁻ + MoCp2(NH2) → MoCp(NH2)⁺ + Cp + 2 e⁻ (X = NH2, amido)", "ωB97M-V": 9.52, "PBE0-D3(BJ)": 9.29, "r²SCAN-D4": 9.25, "B2GP-PLYP-D3(BJ)": 9.75}, {"member": "e⁻ + MoCp2(OH) → MoCp(OH)⁺ + Cp + 2 e⁻ (X = OH, hydroxo)", "ωB97M-V": 9.41, "PBE0-D3(BJ)": 9.17, "r²SCAN-D4": 9.14, "B2GP-PLYP-D3(BJ)": 9.56}, {"member": "e⁻ + MoCp2(OMe) → MoCp(OMe)⁺ + Cp + 2 e⁻ (X = OMe, methoxo)", "ωB97M-V": 9.23, "PBE0-D3(BJ)": 8.99, "r²SCAN-D4": 8.95, "B2GP-PLYP-D3(BJ)": 9.33}], "agreement": {"margin": 0.05, "all methods": {"on_each_member's_sign": {"agree": 8, "disagree": 0}, "on_each_pair's_order": {"agree": 26, "disagree": 0, "too_close_to_tell": 2}}, "PBE0-D3(BJ) against ωB97M-V": {"on_each_member's_sign": {"agree": 8, "disagree": 0}, "on_each_pair's_order": {"agree": 26, "disagree": 0, "too_close_to_tell": 2}, "mean_difference": -0.225, "mean_absolute_difference_as_percent_of_the_mean_size": 2.2, "mean_absolute_difference_in_changes_between_members_as_percent_of_their_mean_size": 6.4}, "r²SCAN-D4 against ωB97M-V": {"on_each_member's_sign": {"agree": 8, "disagree": 0}, "on_each_pair's_order": {"agree": 26, "disagree": 0, "too_close_to_tell": 2}, "mean_difference": -0.291, "mean_absolute_difference_as_percent_of_the_mean_size": 2.9, "mean_absolute_difference_in_changes_between_members_as_percent_of_their_mean_size": 9.3}, "B2GP-PLYP-D3(BJ) against ωB97M-V": {"on_each_member's_sign": {"agree": 8, "disagree": 0}, "on_each_pair's_order": {"agree": 26, "disagree": 0, "too_close_to_tell": 2}, "mean_difference": 0.198, "mean_absolute_difference_as_percent_of_the_mean_size": 2.0, "mean_absolute_difference_in_changes_between_members_as_percent_of_their_mean_size": 11.5}}}, {"quantity": "the threshold at 0 K of dissociative attachment, with the electron on what remains, in eV", "methods_and_checks": ["A threshold is the least energy that an electron has to bring for the parts at rest, with no barrier or resonance calculated, and a negative one means that the step gives out energy. Single points in PySCF, in a triple-zeta basis with diffuse functions (quadruple zeta for CCSD(T)), on ωB97X-D3(BJ) structures, with a shared spin–orbit shift and, unless the value is vertical, zero-point energy. A member may never have been made. Each ion has the lowest form that any start reached. Other isomers weren't searched for, and may lie lower. Thresholds of attachment aren't checked against measurements."], "members": [{"member": "e⁻ + MoCp2H → MoCpH⁻ + Cp (X = H)", "ωB97M-V": 4.09, "PBE0-D3(BJ)": 4.02, "r²SCAN-D4": 3.81, "B2GP-PLYP-D3(BJ)": 4.51}, {"member": "e⁻ + MoCp2Me → MoCpMe⁻ + Cp (X = Me)", "ωB97M-V": 3.68, "PBE0-D3(BJ)": 3.7, "r²SCAN-D4": 3.56, "B2GP-PLYP-D3(BJ)": 3.8}, {"member": "e⁻ + MoCp2F → MoCpF⁻ + Cp (X = F)", "note": "In the reference determinant of B2GP-PLYP-D3(BJ), MoCpF⁻ is a mixture of spins (⟨S²⟩ is 0.96, against 0.75 for a pure doublet), which makes B2GP-PLYP-D3(BJ) less sure.", "ωB97M-V": 2.88, "PBE0-D3(BJ)": 2.9, "r²SCAN-D4": 2.84, "B2GP-PLYP-D3(BJ)": 2.98}, {"member": "e⁻ + MoCp2Cl → MoCpCl⁻ + Cp (X = Cl)", "ωB97M-V": 2.7, "PBE0-D3(BJ)": 2.75, "r²SCAN-D4": 2.68, "B2GP-PLYP-D3(BJ)": 2.85}, {"member": "e⁻ + MoCp2Br → MoCpBr⁻ + Cp (X = Br)", "ωB97M-V": 2.69, "PBE0-D3(BJ)": 2.76, "r²SCAN-D4": 2.67, "B2GP-PLYP-D3(BJ)": 2.88}, {"member": "e⁻ + MoCp2(NH2) → MoCp(NH2)⁻ + Cp (X = NH2, amido)", "note": "In the reference determinant of B2GP-PLYP-D3(BJ), MoCp(NH2)⁻ is a mixture of spins (⟨S²⟩ is 1.56, against 0.75 for a pure doublet), which makes B2GP-PLYP-D3(BJ) less sure. In B2GP-PLYP-D3(BJ), MoCp(NH2)⁻ slid away from the electronic state that it started in.", "ωB97M-V": 3.14, "PBE0-D3(BJ)": 3.13, "r²SCAN-D4": 3.01, "B2GP-PLYP-D3(BJ)": 3.62}, {"member": "e⁻ + MoCp2(OH) → MoCp(OH)⁻ + Cp (X = OH, hydroxo)", "note": "In the reference determinant of B2GP-PLYP-D3(BJ), MoCp(OH)⁻ is a mixture of spins (⟨S²⟩ is 1.63, against 0.75 for a pure doublet), which makes B2GP-PLYP-D3(BJ) less sure. In B2GP-PLYP-D3(BJ), MoCp(OH)⁻ slid away from the electronic state that it started in.", "ωB97M-V": 2.9, "PBE0-D3(BJ)": 2.91, "r²SCAN-D4": 2.83, "B2GP-PLYP-D3(BJ)": 3.49}, {"member": "e⁻ + MoCp2(OMe) → MoCp(OMe)⁻ + Cp (X = OMe, methoxo)", "note": "In the reference determinant of B2GP-PLYP-D3(BJ), MoCp(OMe)⁻ is a mixture of spins (⟨S²⟩ is 1.50, against 0.75 for a pure doublet), which makes B2GP-PLYP-D3(BJ) less sure. In B2GP-PLYP-D3(BJ), MoCp(OMe)⁻ slid away from the electronic state that it started in.", "ωB97M-V": 2.82, "PBE0-D3(BJ)": 2.81, "r²SCAN-D4": 2.74, "B2GP-PLYP-D3(BJ)": 3.31}], "agreement": {"margin": 0.05, "all methods": {"on_each_member's_sign": {"agree": 8, "disagree": 0}, "on_each_pair's_order": {"agree": 24, "disagree": 1, "too_close_to_tell": 3}}, "PBE0-D3(BJ) against ωB97M-V": {"on_each_member's_sign": {"agree": 8, "disagree": 0}, "on_each_pair's_order": {"agree": 25, "disagree": 0, "too_close_to_tell": 3}, "mean_difference": 0.01, "mean_absolute_difference_as_percent_of_the_mean_size": 1.0, "mean_absolute_difference_in_changes_between_members_as_percent_of_their_mean_size": 8.8}, "r²SCAN-D4 against ωB97M-V": {"on_each_member's_sign": {"agree": 8, "disagree": 0}, "on_each_pair's_order": {"agree": 26, "disagree": 0, "too_close_to_tell": 2}, "mean_difference": -0.095, "mean_absolute_difference_as_percent_of_the_mean_size": 3.1, "mean_absolute_difference_in_changes_between_members_as_percent_of_their_mean_size": 16.7}, "B2GP-PLYP-D3(BJ) against ωB97M-V": {"on_each_member's_sign": {"agree": 8, "disagree": 0}, "on_each_pair's_order": {"agree": 25, "disagree": 1, "too_close_to_tell": 2}, "mean_difference": 0.318, "mean_absolute_difference_as_percent_of_the_mean_size": 10.2, "mean_absolute_difference_in_changes_between_members_as_percent_of_their_mean_size": 41.5}}}]}